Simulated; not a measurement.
{"formula": "AgFeO2", "space_group": "C2/c", "property": "relaxed structure and formation energy", "method": {"name": "r²SCAN+U (U = 2.5 eV on Fe)", "program": "dft", "known_error": "On oxides and halides with a U in our tests, it missed measured formation enthalpies by 0.03 eV per atom and volumes by 1% on average. Its competing phases and elements may have used any of our builds. Put on one zero, their energies agreed within 0.13 meV per atom in nine of ten, but about one magnetic run in fifty ended in another state."}, "notes": ["A learned potential took the relaxation's first steps, and DFT finished it. No distortion of lower symmetry was looked for, except any that an order of spins or orbitals brings, so the crystal may be unstable against one.", "The hull is built from a list of measured and predicted phases of these elements, in the same method. Most of those were relaxed by a learned potential and then loosely by DFT, which in a few left the potential's cell as it was.", "The energies of the metals with a U, and of O₂, F₂ and Cl₂, each have a shift that is fitted to measured formation enthalpies.", "The formation energy is relative to fcc Ag, Fe's fitted energy and O₂'s fitted energy.", "A non-collinear magnetic order, of which none was calculated, may be lower.", "Its gap is called direct or indirect in the zone of the magnetic cell, which is twice as large as the crystal's primitive cell and folds its bands.", "In our tests on oxides, the gap in r²SCAN with a U missed measured ones by 0.5 eV on average, and was about as often too wide as too narrow.", "r²SCAN+U can choose the wrong magnetic order, or give one to a crystal that really has none."], "values": {"formation_energy_eV_per_atom": -1.114, "energy_above_hull_meV_per_atom": 54, "band_gap_eV": 1.32, "gap_is_direct": false, "least_direct_gap_eV": 1.47, "density_g_per_cm3": 6.6, "volume_Å3_per_atom": 12.31, "magnetic_order": "antiferromagnetic", "kind_of_order_is_decided_in_this_method": true, "net_moment_μB_per_formula_unit": 0.0, "dimensions_of_bonding": 3, "is_polar": false, "nearest_neighbours_Å": {"Fe–O": 2.02, "Ag–O": 2.13}, "neighbours": {"Ag": "2 O at 2.13 Å (180° apart) and 4 Ag (2 at 2.71 and 2 at 3.00 Å)", "Fe": "6 O (2 at 2.02, 2 at 2.05 and 2 at 2.07 Å) [FeO₆ octahedron, angles 81 to 99°]", "O": "3 Fe (1 at 2.02, 1 at 2.05 and 1 at 2.07 Å) and 1 Ag at 2.13 Å"}, "shortest_distances_of_other_pairs_Å": {"Fe–Fe": 3.0, "Ag–Fe": 3.27}, "lowest_mixture_of_other_formulas": [{"formula": "Fe2O3", "space_group": "R-3c", "share_of_atoms": 0.625, "formation_energy_eV_per_atom": -1.703, "structure_is_from": "the Materials Project"}, {"formula": "Ag2O", "space_group": "Pn-3m", "share_of_atoms": 0.375, "formation_energy_eV_per_atom": -0.197, "structure_is_from": "the Materials Project"}], "energy_above_that_mixture_meV_per_atom": 24}, "measured": ["Measured on AgFeO2 (delafossite, R-3m): density 6.39 g/cm³ (single crystal, Berman balance in toluene).", "Measured on FeAgO2 (3-layer polytype, R-3m): optical gap 1.82 eV (powder, diffuse reflectance).", "Measured on FeAgO2 (R-3m): volume 12.39 Å³/atom (diffraction)."], "structure": {"cell": {"a": 12.737, "b": 3, "c": 5.426, "beta": 108.12}, "sites": [["Ag", "4a", 0, 0, 0], ["Fe", "4c", 0.25, 0.25, 0], ["O", "8f", 0.1654, 0.2414, 0.6073]], "relaxed_in": "r²SCAN+U (U = 2.5 eV on Fe)", "before_relaxation": {"source": "a calculated one from the Alexandria database", "space_group": "C2/c", "cell": {"a": 12.846, "b": 3.043, "c": 5.489, "beta": 107.6}, "sites": [["Ag", "4a", 0, 0, 0], ["Fe", "4c", 0.25, 0.25, 0], ["O", "8f", 0.1659, 0.2397, 0.6091]]}}, "notes_on_the_results": {"notes": ["Through its 6 O, Fe shares edges with 6 Fe. That count leaves out Ag.", "The crystal lies 54 meV per atom above another structure of this formula, a measured one (COD 4331398) in space group R-3m. That structure has a formation energy of −1.168 eV per atom and 12.5 Å³ per atom, and is listed with 4 atoms in its primitive cell. On its own mesh of k-points, that structure's gap is 1.6 eV in r²SCAN+U (a full calculation may find another magnetic order, and a gap that differs by about 1 eV).", "Occupations of the d shells' natural orbitals, out of 1 for each spin, with U = 2.5 eV on Fe: Fe, majority 1.00 × 3, 0.99 × 2 and minority 0.29, 0.26, 0.08 × 3."]}, "run_times": {"relaxation_and_ground_state": ["The learned potential PET-OMat, first guess at the structure, which DFT may not use (8 atoms): 9 s on 4 vCPUs (AMD EPYC).", "r²SCAN+U single point, 18 runs: from 5 s (8 atoms, 60 k-points, light settings) to 25 s (32 atoms, 16 k-points, spin-polarised, light settings) on 4 vCPUs (AMD EPYC), summing to 3.8 min.", "r²SCAN+U single point, 5 runs (spin-polarised): from 9 s (8 atoms, 405 k-points) to 19 s (16 atoms, 225 k-points) on 16 vCPUs (AMD EPYC), summing to 64 s.", "r²SCAN+U relaxation, 4 runs (spin-polarised): from 6 s (8 atoms, 120 k-points, 6 steps) to 18 s (8 atoms, 120 k-points, 7 steps) on 16 vCPUs (AMD EPYC), summing to 51 s.", "r²SCAN+U search for the lowest filling of the orbitals (8 atoms, 36 k-points, spin-polarised, light settings): 30 s on 4 vCPUs (AMD EPYC).", "r²SCAN+U single point with band energies, 3 runs (16 atoms, 225 k-points, spin-polarised): from 20 s (bands at 20 k-points) to 36 s (bands at 114 k-points) on 16 vCPUs (AMD EPYC), summing to 79 s.", "Together these used 69 vCPU-minutes."]}}